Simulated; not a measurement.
{"formula": "YSc2Pd4Al", "space_group": "R-3m", "property": "optical response and colour of a metal", "method": {"name": "r²SCAN", "program": "dft", "known_error": "In our tests on 21 metals, its reflectance near 633 nm missed the measured one by 4 percentage points in the median, but by 19 to 28 in copper, TiN and AuAl₂, and in an earlier test by 38 in VN."}, "notes": ["The spectrum is that of independent particles, without local fields or spin–orbit coupling. The free electrons' damping isn't calculated, but taken as 0.1 eV. The transitions between bands are smeared by 0.1 eV, and their lifetimes, which would smooth peaks and dips, are left out.", "A reflectance is a flat surface's at normal incidence, and the colour is that of its mirror reflection in daylight. They and ε are means over polarisations. The film is free-standing and has that mean ε, and the sunlight is AM1.5G. The sphere is far smaller than the wavelength, and a value for a range is a mean over photon energy.", "The lowest plasmon is taken as the first energy at which ε₁ rises through zero with an ε₂ under 2, or under 5 if that zero is sharp. The strongest peak of energy loss can lie far higher. Over 8 eV ε₁ often grazes zero, so the plasmon can be many eV wide, and another zero could have counted. Its energy hasn't been tested against measurement."], "values": {"unscreened_plasma_energy_of_free_electrons_eV": 3.62, "polarisation_of_plasmon_and_onset": "none, as they are those of the mean ε", "lowest_plasmon_eV": 11.97, "interband_onset_eV": null, "reflectance_percent": {"450 nm": 39, "550 nm": 47, "633 nm": 57, "650 nm": 59}, "permittivity_at_633_nm": {"ε1": -5.5, "ε2": 10}, "interband_ε2": {"0.5 eV": 124, "0.75 eV": 58, "1 eV": 33, "1.25 eV": 18, "1.5 eV": 17, "2 eV": 9.8, "3 eV": 7.2, "5 eV": 9.7}, "plasmonic_quality_−ε1/ε2_at_633_nm": 0.54, "colour_CIELAB": {"L*": 75, "a*": 3, "b*": 10, "C*": 11}, "sunlight_absorbed_by_an_opaque_piece_percent": 40, "daylight_through_a_10_nm_film_percent": 42, "width_of_hyperbolic_range_eV": 0.0, "absorption_of_a_small_sphere_in_water_um2_per_um3": {"400 to 700 nm": 26, "700 to 1350 nm": 6.2}, "mean_interband_ε2_from_800_to_2500_nm": 43}, "structure": {"cell": {"a": 4.585, "c": 23.851}, "sites": [["Y", "3a", 0, 0, 0], ["Sc", "6c", 0, 0, 0.2422], ["Pd", "6c", 0, 0, 0.1292], ["Pd", "6c", 0, 0, 0.394], ["Al", "3b", 0, 0, 0.5]], "relaxed_in": "r²SCAN", "starting_structure": "a calculated one from the Alexandria database"}, "ground_state": {"method": "r²SCAN", "program": "dft", "energy_above_hull_meV_per_atom": 42, "magnetic_order": "none"}, "notes_on_the_results": {"notes": ["The mean ε₁ first rises through zero at 2.76 eV, but with an ε₂ of 7.8 that is too damped to count as a plasmon. The lowest zero that is sharp, or has little loss, is the plasmon at 11.97 eV.", "Up to 8 eV, the mean ε₂ of the transitions between bands has a local peak of 13 at 5.4 eV. It is already over 1 at 0.3 eV, the lowest energy that is looked at, so no onset is given. A clear window, in which it stays under 1 just above the plasmon, is looked for only where the plasmon lies under 5 eV.", "At 633 nm, depending on the polarisation, it reflects 53% across c and 63% along c, a contrast of 10 points.", "The absorption of a small sphere of it in water has no strong, clear peak between 0.5 and 5 eV. The sphere's plasmon needs ε₁ near −3.5 and a small ε₂.", "From 2.66 eV to 2.90 eV, ε₁ is negative for one polarisation and positive for another, and that is the widest of several such stretches. But to count as hyperbolic it has to be larger in size than ε₂ in both, and no such range is 0.05 eV wide. Within that stretch it comes nearest at 2.80 eV, where ε is 0.70 + 8.2i across c and −0.84 + 7.0i along c."]}, "run_times": {"this_property": ["r²SCAN single point with independent-particle optics (8 atoms, 500 k-points, 133 bands, k·p interpolation between the k-points): 99 s on 4 vCPUs (AMD EPYC)."]}}